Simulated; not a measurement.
{"formula": "Ba5ScSe6", "space_group": "C2/m", "property": "Bader charges", "method": {"name": "r²SCAN+rVV10, with Bader's analysis of the density", "program": "our DFT code", "known_error": "In our tests on over 100 crystals, our DFT code's and VASP's mean charges of an element differed by 0.01 e in the median, and by about 0.3 e at most, in perchlorates, where our DFT code's match a calculation with all the electrons."}, "notes": ["A Bader charge is not an oxidation state: in a salt it's usually smaller, and in an alloy it also counts how the atoms share the space.", "Our own script averages the atoms' charges, and gives any maximum of the density on a bond between two like atoms of a non-metal or metalloid to those atoms.", "Electrons between the atoms, as in an electride, count as an atom's unless the density has a maximum there."], "values": {"mean_charges_e": {"Ba": 1.37, "Sc": 1.78, "Se": -1.44}, "mean_basin_volumes_Å3": {"Ba": 28.3, "Sc": 12.6, "Se": 39.4}}, "structure": {"cell": {"a": 7.846, "b": 13.549, "c": 7.807, "beta": 109.67}, "sites": [["Ba", "2a", 0, 0, 0], ["Ba", "4g", 0, 0.3277, 0], ["Ba", "4h", 0, 0.1653, 0.5], ["Sc", "2d", 0, 0.5, 0.5], ["Se", "4i", 0.2802, 0, 0.7314], ["Se", "8j", 0.2249, 0.3503, 0.7268]], "relaxed_in": "r²SCAN+rVV10", "starting_structure": "a calculated one from the Alexandria database"}, "ground_state": {"method": "r²SCAN+rVV10", "program": "our DFT code", "energy_above_hull_meV_per_atom": 88, "magnetic_order": "none"}, "notes_on_the_results": {"notes": ["The remaining notes are on the crystal's structure and ground state.", "The ground state's Fermi level lies about 0.5 eV above a gap of about 2.0 eV, with 1 electron between them for every 12 atoms."]}, "run_times": {"this_property": ["Our DFT code, r²SCAN+rVV10 single point with Bader charges (12 atoms, 294 k-points): 37 s on 16 vCPUs (Intel Xeon)."]}}